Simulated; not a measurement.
{"formula": "Ir2Ga", "space_group": "C2/m", "property": "Mössbauer parameters", "of": {"nucleus": "193Ir"}, "method": {"name": "r²SCAN", "program": "dft", "known_error": "These runs use's own PAW data, which differ from the ground state's."}, "notes": ["Spin–orbit coupling is left out, which can move the gradients at and beside Ir. In our tests it moved some heavy elements' by next to nothing, and Bi's in Bi₂Se₃ by over half.", "Where the asymmetry is near 1, the signs and Vzz's axis say little."], "caution": "The crystal's structure or ground state is in some doubt; see the notes after the results.", "values": {"sites": {"Ir1": {"isomer_shift_mm_per_s": -0.44, "quadrupole_splitting_mm_per_s": 0.91, "Vzz_1e21_V_per_m2": 5.22, "asymmetry": 0.9, "Vzz_axis": "at 45° to its shortest bond (to Ga)"}, "Ir2": {"isomer_shift_mm_per_s": -0.2, "quadrupole_splitting_mm_per_s": 2.14, "Vzz_1e21_V_per_m2": 12.2, "asymmetry": 0.96, "Vzz_axis": "along b (towards a neighbouring Ir)"}, "Ir3": {"isomer_shift_mm_per_s": -0.49, "quadrupole_splitting_mm_per_s": -0.9, "Vzz_1e21_V_per_m2": -5.52, "asymmetry": 0.59, "Vzz_axis": "at 44° to its shortest bond (to Ga)"}}, "mean_isomer_shift_mm_per_s": -0.4}, "structure": {"cell": {"a": 13.17, "b": 2.801, "c": 4.626, "beta": 91.35}, "sites": [["Ir", "2a", 0, 0, 0], ["Ir", "2d", 0, 0.5, 0.5], ["Ir", "4i", 0.1711, 0, 0.3685], ["Ga", "4i", 0.3419, 0, 0.1195]], "relaxed_in": "r²SCAN", "starting_structure": "a calculated one from the Alexandria database"}, "ground_state": {"method": "r²SCAN", "program": "dft", "energy_above_hull_meV_per_atom": 47, "magnetic_order": "none"}, "notes_on_the_results": {"notes": ["The parameters are for atoms at rest. Velocities are for the γ ray of 73 keV. The splitting has the sign of eQVzz, for the ground level's tabulated quadrupole moment Q of +751 mb (Stone, IAEA, INDC(NDS)-0833, 2021). A site's number counts its element's sites in the structure's order.", "By Löwdin's projections in the DFT code, Ir1's d orbitals hold 7.99 electrons, and dxy + dx²−y² − (dxz + dyz)/2 − dz² is −0.07, with z along the axis of Vzz; Ir2's d orbitals hold 7.88 electrons, and dxy + dx²−y² − (dxz + dyz)/2 − dz² is +0.18, with z along the axis of Vzz; Ir3's d orbitals hold 7.99 electrons, and dxy + dx²−y² − (dxz + dyz)/2 − dz² is +0.15, with z along the axis of Vzz. These counts move charge from anions to cations, so they compare only between sites with like neighbours, and to about 0.03 electron. A positive imbalance makes Vzz more positive, but uneven p orbitals, which aren't counted, often outweigh it.", "The isomer shift is against Ir metal, from the density at the nucleus by a straight line that is fitted to the measured shifts of 7 sites. So few sites make the known error itself unsure, and five of them are complex ions, which we calculated in salts of our own choice.", "The remaining notes are on the crystal's structure and ground state.", "Another structure of this formula, one from Alexandria in space group P2/m, lies 15 meV per atom below the crystal."]}, "run_times": {"this_property": ["r²SCAN single point with electric field gradients (6 atoms, 4,500 k-points): 35 s on 16 vCPUs (Intel Xeon).", "r²SCAN single point with electric field gradients on a coarser k-mesh as a check (6 atoms, 2,250 k-points): 69 s on 4 vCPUs (Intel Xeon).", "r²SCAN single point (6 atoms, 972 k-points): 34 s on 4 vCPUs (Intel Xeon).", "Together these used 16 vCPU-minutes."]}}